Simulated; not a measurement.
{"formula": "Ca2AgAu3", "space_group": "Cm", "property": "plasma frequency and Fermi velocity", "method": {"name": "r²SCAN", "program": "The DFT code and BoltzTraP2 26.3.1", "known_error": "In our tests on 28 metals, its plasma frequencies missed the measured ones by 13% in the median and were mostly too high, most of all in the magnets Fe and FeSn, at 1.7 and 2.6 times the measured."}, "notes": ["BoltzTraP2 interpolated the bands from 1166 irreducible k-points. The sums over the Fermi surface are at 300 K, without spin–orbit coupling. The plasma frequency is Drude's, unscreened. All electrons are taken to have one mean free path λ, which isn't calculated. Correlations that make electrons heavier are left out."], "values": {"plasma_frequency_eV": 4.85, "rms_fermi_velocity_1e5_m_per_s": 8.15, "resistivity_times_mean_free_path_1e-16_ohm_m2": 17.9, "lowest_plasma_frequency_eV": 4.33, "highest_plasma_frequency_eV": 5.45, "resistivity_times_mean_free_path_along_best_axis_1e-16_ohm_m2": 14.0, "resistivity_times_mean_free_path_along_worst_axis_1e-16_ohm_m2": 23.3}, "structure": {"cell": {"a": 10.758, "b": 4.6, "c": 7.102, "beta": 129.96}, "sites": [["Ca", "2a", 0, 0, 0], ["Ca", "2a", 0.0885, 0, 0.5899], ["Ag", "2a", 0.3806, 0, 0.189], ["Au", "2a", 0.3831, 0, 0.5994], ["Au", "2a", 0.6996, 0, 0.406], ["Au", "2a", 0.7069, 0, 0.994]], "relaxed_in": "r²SCAN", "starting_structure": "a calculated one from the Open Quantum Materials Database"}, "ground_state": {"method": "r²SCAN", "program": "dft", "energy_above_hull_meV_per_atom": 15, "magnetic_order": "none"}, "notes_on_the_results": {"notes": ["The plasma frequency is 5.45 eV along b, 4.69 at 18° from the normal to the ab plane and 4.33 at 18° from a, with a root mean square of 4.85. On their own k-mesh, these sums have 0.30 states per eV and atom at the Fermi level.", "The resistivity times λ is 14.0 × 10⁻¹⁶ Ω m² along b, 18.9 at 17° from the normal to the bc plane and 23.3 at 17° from c, with a harmonic mean of 17.9."]}, "run_times": {"this_property": ["r²SCAN single point with band energies (6 atoms, 360 k-points, bands at 157 k-points): 26 s on 4 vCPUs (AMD EPYC).", "r²SCAN single point with band energies, 4 runs (6 atoms, 360 k-points): from 23 s (bands at 409 k-points) to 30 s (bands at 320 k-points) on 16 vCPUs (AMD EPYC), summing to 1.7 min.", "BoltzTraP2, band interpolation and Boltzmann transport, 3 runs (6 atoms, 4 bands): from 7 s (157 irreducible k-points) to 11 s (1,166 irreducible k-points) on 4 vCPUs (AMD EPYC), summing to 26 s.", "Together these used 31 vCPU-minutes."]}}